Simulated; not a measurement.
{"formula": "CaB4O7", "space_group": "P2_1/c", "property": "relaxed structure and ground state", "method": {"name": "rev-vdW-DF2", "program": "VASP 6.6.1", "in_general": "The crystal is relaxed with density functional theory in VASP, a plane-wave PAW code, using rev-vdW-DF2, a nonlocal van der Waals functional, with spin. DFT starts from a learned potential's guess (PET-MAD or PET-OMat) where that lies near the starting structure, and from the starting structure too where the guess goes far. A few collinear magnetic orders are tried wherever a moment survives, and the relaxation keeps the starting symmetry unless such an order lowers it. All this is at 0 K, for perfectly ordered crystals, without zero-point energy, spin–orbit coupling or a Hubbard U. VASP gives the energies, forces and stresses, and our own optimiser moves the atoms and the cell, with the stress corrected for the finite cutoff."}, "values": {"volume_Å3_per_atom": 9.89, "density_g_per_cm3": 2.73, "formation_energy_eV_per_atom": -2.739, "band_gap_eV": 5.68, "least_direct_gap_eV": 5.68, "magnetic_order": "none"}, "structure": {"cell": {"a": 7.799, "b": 9.897, "c": 14.431, "beta": 121.55}, "sites": [["Ca", "4e", 0.0155, 0.118, 0.3468], ["Ca", "4e", 0.3628, 0.0811, 0.0662], ["B", "4e", 0.0826, 0.5681, 0.6801], ["B", "4e", 0.1227, 0.7091, 0.5484], ["B", "4e", 0.2239, 0.1066, 0.802], ["B", "4e", 0.2279, 0.1801, 0.2102], ["B", "4e", 0.2747, 0.6724, 0.8665], ["B", "4e", 0.2908, 0.5852, 0.0339], ["B", "4e", 0.3057, 0.1065, 0.6543], ["B", "4e", 0.4357, 0.7065, 0.5403], ["O", "4e", 0.0129, 0.1471, 0.9281], ["O", "4e", 0.0713, 0.0227, 0.8013], ["O", "4e", 0.1197, 0.6523, 0.0418], ["O", "4e", 0.1516, 0.2504, 0.2626], ["O", "4e", 0.2006, 0.048, 0.1781], ["O", "4e", 0.2181, 0.576, 0.9146], ["O", "4e", 0.2178, 0.6703, 0.759], ["O", "4e", 0.2569, 0.6358, 0.5363], ["O", "4e", 0.2721, 0.0351, 0.7251], ["O", "4e", 0.3127, 0.0546, 0.5697], ["O", "4e", 0.3231, 0.2472, 0.6654], ["O", "4e", 0.3867, 0.7181, 0.4258], ["O", "4e", 0.4, 0.1085, 0.9114], ["O", "4e", 0.469, 0.6651, 0.0918]], "relaxed_in": "rev-vdW-DF2", "starting_structure": "a measured one from the Crystallography Open Database", "before_relaxation": {"space_group": "P2_1/c", "cell": {"a": 7.85, "b": 9.95, "c": 14.381, "beta": 120.96}, "sites": [["Ca", "4e", 0.0176, 0.1179, 0.3476], ["Ca", "4e", 0.3633, 0.0809, 0.0667], ["B", "4e", 0.083, 0.568, 0.681], ["B", "4e", 0.131, 0.709, 0.551], ["B", "4e", 0.221, 0.108, 0.802], ["B", "4e", 0.224, 0.18, 0.208], ["B", "4e", 0.278, 0.673, 0.869], ["B", "4e", 0.29, 0.586, 0.035], ["B", "4e", 0.303, 0.106, 0.654], ["B", "4e", 0.436, 0.707, 0.541], ["O", "4e", 0.008, 0.147, 0.926], ["O", "4e", 0.069, 0.025, 0.802], ["O", "4e", 0.121, 0.654, 0.044], ["O", "4e", 0.149, 0.25, 0.261], ["O", "4e", 0.197, 0.049, 0.178], ["O", "4e", 0.219, 0.577, 0.916], ["O", "4e", 0.221, 0.668, 0.761], ["O", "4e", 0.259, 0.637, 0.538], ["O", "4e", 0.272, 0.037, 0.725], ["O", "4e", 0.31, 0.054, 0.57], ["O", "4e", 0.317, 0.248, 0.663], ["O", "4e", 0.386, 0.719, 0.426], ["O", "4e", 0.397, 0.11, 0.912], ["O", "4e", 0.471, 0.665, 0.093]]}}, "measured": ["The calculation began from the structure of COD 1531019 (Zayakina and Brovkin, Kristallografiya, 1977)."], "notes_on_the_results": {"notes": ["Relaxed CaB₄O₇: space group P2_1/c, 96 atoms in the primitive cell, 9.89 Å³ per atom, 2.73 g/cm³", "Neighbours: Ca1 has 8 O at 2.34 to 2.88 Å. Ca2 has 8 O (7 at 2.26 to 2.54 and 1 at 3.09 Å) [1 more O at 3.32 Å]. B1, B3, B6 and B8 have 4 O at 1.43 to 1.55 Å. B2, B4, B5 and B7 have 3 O at 1.35 to 1.41 Å. O1 and O13 have 2 B at 1.41 to 1.54 Å (116 to 128° apart) and 2 Ca at 2.41 to 2.61 Å. O2, O4, O5, O6, O11 and O12 have 2 B at 1.37 to 1.52 Å (118 to 136° apart) and 1 Ca at 2.33 to 2.54 Å. O3 and O8 have 2 B (1 at 1.36 to 1.38 and 1 at 1.53 to 1.55 Å) (117 to 120° apart) and 1 Ca at 2.26 to 2.36 Å. O7 and O10 have 2 B at 1.35 to 1.48 Å (124 to 129° apart) and 1 Ca at 2.67 to 2.88 Å. O9 has 2 B at 1.38 and 1.52 Å (121° apart) and 2 Ca at 2.44 and 3.09 Å. O14 has 2 B at 1.43 Å (109° apart). The shortest Ca–B distance is 2.84 Å and Ca–Ca 3.88 Å.", "Formation energy: −2.739 eV per atom, from fcc Ca (space group Fm-3m), α-rhombohedral B (space group R-3m) and O₂ molecules.", "Magnetism: no moments survive from a start with parallel spins.", "Band gap (rev-vdW-DF2): 5.68 eV, direct, at Γ."]}, "run_times": {"this_calculation": ["The learned potential PET-MAD, first guess at the structure, which DFT may not use (96 atoms): 63 s on 4 vCPUs (AMD EPYC).", "VASP, rev-vdW-DF2 single point, 2 runs (96 atoms): 10 min (6 k-points, spin-polarised, light settings) and 21 min (24 k-points) on 32 vCPUs (AMD EPYC).", "The learned potential PET-OMat, finite-difference Hessian to precondition DFT's relaxation (96 atoms): 59 s on 4 vCPUs (AMD EPYC).", "VASP, rev-vdW-DF2 relaxation (96 atoms, 6 k-points, 3 steps): 24 min on 32 vCPUs (AMD EPYC).", "VASP, rev-vdW-DF2 single point with band energies (96 atoms, 12 k-points, bands at 70 k-points): 45 min on 32 vCPUs (AMD EPYC).", "Together these used 54 vCPU-hours."]}}